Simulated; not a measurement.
{"formula": "ZnGeP2", "space_group": "I-42d", "property": "core-level shift in X-ray photoemission", "of": {"line": "P 2p", "reference": "CoP, in space group 62"}, "method": {"name": "r²SCAN without spin–orbit coupling, with a core electron taken out of one atom in a supercell of 64 atoms, and the valence electrons relaxed (ΔSCF). Our own script subtracts the reference crystal's result", "program": "VASP 6.6.1, with our DFT code and pydefect 0.10.1 for a charged supercell's images", "known_error": "In our tests on 31 lines of mostly covalent crystals with a gap and no oxygen or halogen, it missed the measured shifts by 0.3 eV on average, usually too high, and by about 0.9 in diamond, AlN and ZnS, while in ionic oxides most shifts were about 1 eV too high."}, "notes": ["The hole leaves the supercell charged. The screening part includes a correction of +0.18 eV for its periodic images, with the electrons' permittivity of 10.5 to 10.7 that our DFT code gives in r²SCAN.", "Counted from the valence band's top, as the known error's measurements of such crystals are too, a shift tells as much of that top as of the atom's charge. Counted from the Fermi level, as most spectra are, the line would lie higher by up to that top's real distance from the conduction band. The top is r²SCAN's, whose error differs between kinds of state, so a small shift between two crystals with unlike tops may be the functional's.", "A positive shift is a higher binding energy than the reference's. The initial-state part is from the level's depth in the ground state, and the screening part is positive where the hole is screened less well than in the reference. Satellites, vibrations and surfaces are left out.", "The level's depth is from the crystal's own cell, and the screening part from two runs of the supercell with the same settings, with the hole and without. There the hole's atom is a species of its own, and the others may have softer PAW files.", "The reference was calculated at its measured structure.", "The remaining notes are on the crystal's structure and ground state.", "The gap in r²SCAN is typically 20 to 30% too narrow, by our tests."], "caution": "The crystal's structure or ground state is in some doubt; see the notes after the results.", "values": {"binding_energy_from_the_valence_band_top_eV": 128.28, "binding_energy_shift_eV": -1.22, "initial_state_part_eV": -1.66, "screening_part_eV": 0.44, "counted_from": "the valence band's top", "reference_counted_from": "the Fermi level"}, "structure": {"cell": {"a": 5.446, "c": 10.73}, "sites": [["Zn", "4a", 0, 0, 0], ["Ge", "4b", 0, 0, 0.5], ["P", "8d", 0.2542, 0.25, 0.125]], "relaxed_in": "r²SCAN", "starting_structure": "a measured one from the Crystallography Open Database"}, "ground_state": {"method": "r²SCAN", "program": "our DFT code", "energy_above_hull_meV_per_atom": 0, "magnetic_order": "none"}, "notes_on_the_results": {"notes": ["The remaining notes are on the crystal's structure and ground state.", "Learned potentials relaxed some other structures of this formula and put them higher, and DFT didn't calculate them, so one may still be lower."]}, "run_times": {"this_property": ["Our DFT code, r²SCAN DFPT permittivity and Born charges with their ground state (8 atoms, 147 k-points, 147-point k-mesh for the density and further k-points of its own for the field's response): 12 s on 16 vCPUs (AMD EPYC).", "pydefect, image-charge correction: 1 s on 4 vCPUs (Intel Xeon).", "Its runs, timed or not, include those on its reference."]}}